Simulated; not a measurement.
{"formula": "Cu4CrTe4", "space_group": "I-42m", "property": "relaxed structure and formation energy", "method": {"name": "r²SCAN", "program": "dft", "known_error": "On magnetic metals in our tests, it missed measured formation enthalpies by 0.08 eV per atom and volumes by 2% on average. Its competing phases and elements may have used any of our builds. Put on one zero, their energies agreed within 0.13 meV per atom in nine of ten, but about one magnetic run in fifty ended in another state."}, "notes": ["A learned potential took the relaxation's first steps, and DFT finished it. No distortion of lower symmetry was looked for, except any that an order of spins or orbitals brings, so the crystal may be unstable against one.", "The values with spin–orbit coupling rest on a further run, with no atom moved and the spins started along c. All the others leave it out.", "The hull is built from a list of measured and predicted phases of these elements, in the same method. Most of those were relaxed by a learned potential and then loosely by DFT, which in a few left the potential's cell as it was.", "In our tests the cohesive energies of 22 transition metals missed by 0.4 eV per atom on average, and a compound carries its elements' errors in proportion.", "The states at the Fermi level are averaged over about 0.1 eV.", "A label such as Cu1 counts that element's sites, in the structure's order.", "The formation energy is relative to fcc Cu, antiferromagnetic bcc Cr and trigonal Te.", "Our list of phases has no other structure of this formula, so none was compared.", "r²SCAN can give a metal moments that are too large, or that the real one lacks, and can choose the wrong order."], "values": {"formation_energy_eV_per_atom": -0.12, "energy_above_hull_meV_per_atom": 85, "cohesive_energy_eV_per_atom": 3.25, "band_gap_eV": 0.0, "states_at_fermi_level_per_eV_per_atom": 0.42, "unenhanced_sommerfeld_coefficient_mJ_per_K2_per_mol_of_atoms": 1.0, "density_g_per_cm3": 6.44, "volume_Å3_per_atom": 23.39, "magnetic_order": "ferromagnetic", "kind_of_order_is_decided_in_this_method": true, "net_moment_μB_per_formula_unit": 2.58, "formation_energy_with_spin_orbit_eV_per_atom": -0.114, "band_gap_with_spin_orbit_eV": 0.0, "states_at_fermi_level_with_spin_orbit_per_eV_per_atom": 0.43, "dimensions_of_bonding": 3, "is_polar": false, "nearest_neighbours_Å": {"Cu–Te": 2.54, "Cr–Te": 2.67}, "neighbours": {"Cu1": "4 Te at 2.59 Å and 2 Cr at 2.95 Å [CuTe₄ tetrahedron, angles 106 to 114°]", "Cu2": "4 Te (2 at 2.54 and 2 at 2.61 Å) and 1 Cr at 2.80 Å [CuTe₄ tetrahedron, angles 99 to 120°]", "Cr": "4 Te at 2.67 Å and 6 Cu (2 at 2.80 and 4 at 2.95 Å) [CrTe₄ tetrahedron]", "Te": "4 Cu (1 at 2.54, 2 at 2.59 and 1 at 2.61 Å) and 1 Cr at 2.67 Å"}, "lowest_mixture_of_other_formulas": [{"formula": "Cu7Te4", "space_group": "P-3m1", "share_of_atoms": 0.611, "formation_energy_eV_per_atom": -0.081, "structure_is_from": "OQMD"}, {"formula": "CuCr2Te4", "space_group": "Fd-3m", "share_of_atoms": 0.389, "formation_energy_eV_per_atom": -0.399, "structure_is_from": "the Materials Project"}], "energy_above_that_mixture_meV_per_atom": 85}, "structure": {"cell": {"a": 5.91, "c": 12.052}, "sites": [["Cu", "4c", 0, 0.5, 0], ["Cu", "4e", 0, 0, 0.2324], ["Cr", "2a", 0, 0, 0], ["Te", "8i", 0.2372, 0.2372, 0.3738]], "relaxed_in": "r²SCAN", "before_relaxation": {"source": "a calculated one from the Alexandria database", "space_group": "I-42m", "cell": {"a": 5.946, "c": 12.109}, "sites": [["Cu", "4c", 0, 0.5, 0], ["Cu", "4e", 0, 0, 0.2336], ["Cr", "2a", 0, 0, 0], ["Te", "8i", 0.2401, 0.2401, 0.375]]}}, "notes_on_the_results": {"notes": ["Through its 4 Te, Cu1 shares edges with 2 Cr, and corners with 12 Cu (Cu–Te–Cu 105 to 114°). Through its 4 Te, Cu2 shares an edge with 1 Cr, and corners with 12 Cu (Cu–Te–Cu 105 to 114°) and 2 Cr. Through its 4 Te, Cr shares edges with 6 Cu, and corners with 4 Cu."]}, "run_times": {"relaxation_and_ground_state": ["The learned potential PET-OMat, first guess at the structure, which DFT may not use (9 atoms): 10 s on 4 vCPUs (Intel Xeon).", "r²SCAN single point, 9 runs (spin-polarised): from 22 s (9 atoms, 75 k-points) to 69 s (9 atoms, 400 k-points) on 4 vCPUs (Intel Xeon), summing to 5.7 min.", "r²SCAN single point, 7 runs (spin-polarised): from 13 s (9 atoms, 8×8×8 k-mesh, light settings) to 2.8 min (36 atoms, 144 k-points) on 16 vCPUs, summing to 7.7 min.", "r²SCAN relaxation, 5 runs (spin-polarised): from 15 s (9 atoms, 200 k-points, 5 steps) to 2.0 min (36 atoms, 54 k-points, 5 steps) on 16 vCPUs (AMD EPYC), summing to 3.7 min.", "r²SCAN single point with band energies (9 atoms, 576 k-points, bands at 112 k-points, spin-polarised): 30 s on 16 vCPUs (AMD EPYC).", "r²SCAN single point with density of states (9 atoms, 5×5×5 k-mesh, 10×10×10 k-mesh for the density of states, spin-polarised): 18 s on 16 vCPUs (AMD EPYC).", "r²SCAN+SOC single point with density of states (9 atoms, 5×5×5 k-mesh, 10×10×10 k-mesh for the density of states): 40 s on 16 vCPUs (AMD EPYC).", "Together these used 3.8 vCPU-hours."]}}